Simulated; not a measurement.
{"formula": "FeAl", "space_group": "P4/mmm", "property": "dilute substitutional solute", "of": {"solute": "Se"}, "method": {"name": "r²SCAN supercell, relaxed in a fixed cell and corrected for its strain", "program": "dft", "known_error": "In pure non-magnetic metals, plain r²SCAN missed 22 measured heats of solution by 0.13 eV on average and up to 0.5, 32 changes of volume by 0.6 Å³ and up to 3.8, with transition metals' the worst, and 18 bindings with a vacancy by 0.07 eV and up to 0.2, and all three heats at saturation were 0.3 to 0.7 eV too high; no compound was checked; no magnet was checked in this functional."}, "notes": ["One atom of Se took the place of one of Al or Fe in an antiferromagnetic supercell of 64 atoms that repeats every 10.2 Å, and the atoms were relaxed in the fixed cell. Each of two unlike sites was calculated.", "The remaining notes are on the crystal's structure and ground state.", "A real form can lie above another if it is made at high pressure or temperature. DFT can also misrank two forms, as r²SCAN puts rutile above anatase, and hcp Co above bcc.", "r²SCAN puts the magnetic metals Cr, Fe and Co too low in energy beside many of their compounds, so one that has been made can seem unstable, most of all where that element is among its competing phases.", "r²SCAN can give a metal moments that are too large, or that the real one lacks, and can choose the wrong order."], "structure": {"cell": {"a": 3.052, "c": 2.711}, "sites": [["Fe", "1a", 0, 0, 0], ["Al", "1d", 0.5, 0.5, 0.5]], "relaxed_in": "r²SCAN", "starting_structure": "a measured one from the Crystallography Open Database"}, "values": {"replaces": "Al", "heat_of_solution_from_its_element_eV": 1.7, "chemical_potential_of_the_replaced_atom_for_that_heat_from_its_element_eV": -0.29, "heat_of_solution_at_saturation_eV": 3.18, "change_of_volume_Å3_per_solute_atom": 2.8}, "ground_state": {"method": "r²SCAN", "program": "dft", "energy_above_hull_meV_per_atom": 45, "magnetic_order": "antiferromagnetic"}, "notes_on_the_results": {"notes": ["Its heat of solution on Al is 1.70 eV, counted from trigonal Se (space group P3_121). By these energies the host lies above a mixture of other phases, and so can't grow in equilibrium. The conditions that those would set stand in for its growth, with a chemical potential, counted from the element at 0 K, of −0.29 eV for Al. The heat would be 1.94 eV on Fe. At saturation the heat on Al is 3.18 eV, with chemical potentials, counted from the elements at 0 K, of −1.48 eV for Se and −0.29 eV for Al, in equilibrium with solid Fe₂Al from Alexandria, solid Fe₃Al₄ (structure by analogy) and solid Al₂Se₃ from the Materials Project. That heat depends on how stable solid Fe₂Al and solid Fe₃Al₄ really are, for which only a predicted structure was used. The higher the heat at saturation, the less dissolves. The host lies 45 meV per atom above its competing phases of other formulas, and is taken as level with them for the chemical potentials, which is a convention: setting them by the host and some of those phases could move a heat by many times that much.", "With the Se on Al, relaxing moves the nearest atoms: 8 Fe by 0.04 Å inwards; 6 Al by 0.09 Å outwards. The Se stays on the site, and as nearest neighbours has 8 Fe at 2.51 Å and 6 Al at 2.79 to 3.15 Å. By the cell's stress and the host's bulk modulus, each atom of Se would swell the crystal by 2.8 Å³, or 22% of a mean atom's volume. The Se has next to no moment.", "On Fe the Se would change the volume by +9.6 Å³, and has 8 Al at 2.65 Å and 6 Fe at 2.74 to 3.10 Å.", "No site between the atoms was calculated. Each cell was relaxed again after the Se had been pushed 0.3 Å off its place, so that no symmetry could hold it. That gained no more than 0.02 eV. A lower form may still have been missed. Zero-point motion and the entropy of vibrations are left out.", "The remaining notes are on the crystal's structure and ground state.", "The crystal's relaxation began in space group Pm-3m with 2 atoms in the primitive cell, and didn't keep that symmetry.", "Another structure of this formula, one built by analogy with a form of FeGa, in space group R-3m, lies 34 meV per atom below the crystal."]}, "run_times": {"this_property": ["Choice of a supercell: 3 s on 16 vCPUs (AMD EPYC).", "r²SCAN single point (4 atoms, 3,072 k-points, spin-polarised): 9 s on 4 vCPUs (Intel Xeon 6975P-C).", "r²SCAN single point, 2 runs (4 atoms, 3,072 k-points, spin-polarised): 12 to 13 s each on 4 vCPUs (AMD EPYC).", "r²SCAN single point, 2 runs (64 atoms, 192 k-points, spin-polarised): 81 s to 2.7 min each on 16 vCPUs (AMD EPYC).", "r²SCAN relaxation in a fixed cell, 6 runs (64 atoms, 3×3×3 k-mesh, spin-polarised): from 31 s (4 steps) to 4.2 min (9 steps) on 16 vCPUs (AMD EPYC), summing to 10 min.", "Together these used 3.9 vCPU-hours.", "Its runs, timed or not, include those on the perfect crystal, but not any shared ones behind its elements' energies and its competing phases."]}}